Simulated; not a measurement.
{"formula": "FeTa4Te4", "space_group": "Pbam", "property": "magnetic ground state among collinear orders", "method": {"name": "r²SCAN+rVV10", "program": "dft", "known_error": "On metals of V to Ni other than oxides and halides in our tests, it told rightly whether a magnet has a net moment or is an antiferromagnet in 82 of 96, made strong magnets' net moments 14% too large on average, and gave moments to 13 of 22 that have no magnetic order. Its competing phases and elements may have used any of our builds. Put on one zero, their energies agreed within 0.13 meV per atom in nine of ten, but about one magnetic run in fifty ended in another state."}, "notes": ["The moments are spins alone, and a site's is that within a sphere whose radius is about 0.4 of its atom's shortest bond.", "The values with spin–orbit coupling rest on a further run, with no atom moved and the spins started along c. All the others leave it out.", "Plain r²SCAN's moments in the antiferromagnetic metals that we tested were about right where the measured ones are large, but 1 to 2 μB too high where those are about 2 μB or less. Plain r²SCAN also gives moments, small or large, to many metals that have no magnetic order."], "caution": "Some of these results are doubtful; see the notes after them.", "structure": {"cell": {"a": 10.6, "b": 18.457, "c": 4.81}, "sites": [["Fe", "4e", 0, 0, 0.25], ["Ta", "4g", 0.0647, 0.118, 0], ["Ta", "4g", 0.2073, 0.9637, 0], ["Ta", "4h", 0.1005, 0.8908, 0.5], ["Ta", "4h", 0.192, 0.0581, 0.5], ["Te", "4g", 0.1727, 0.8116, 0], ["Te", "4g", 0.1678, 0.6002, 0], ["Te", "4h", 0.1088, 0.2048, 0.5], ["Te", "4h", 0.1435, 0.4358, 0.5]], "relaxed_in": "r²SCAN+rVV10", "starting_structure": "a calculated one from the Materials Project"}, "values": {"magnetic_order": "antiferromagnetic", "kind_of_order_is_decided_in_this_method": true, "net_moment_μB_per_formula_unit": 0.0, "site_moments_μB": {"Fe": [1.43, -1.43]}, "with_spin_orbit": {"sizes_of_spin_moments_μB": {"Fe": 1.41}}, "without_it_on_the_same_k_points": {"sizes_of_spin_moments_μB": {"Fe": 1.42}}, "list_of_orders": [{"order": "parallel spins", "energy_meV_per_magnetic_atom": 0}, {"order": "spins opposed in none of the Fe–Fe pairs at 2.38 Å and 1/3 at 10.65 Å", "energy_meV_per_magnetic_atom": 0.9}, {"order": "spins opposed in none of the Fe–Fe pairs at 2.38 Å and 2/3 at 10.65 Å", "energy_meV_per_magnetic_atom": 1.2}, {"order": "spins opposed in half of the Fe–Fe pairs at 2.38 Å and 1/3 at 10.65 Å", "energy_meV_per_magnetic_atom": 15.0}, {"order": "spins opposed in all of the Fe–Fe pairs at 2.38 Å and 2/3 at 10.65 Å", "energy_meV_per_magnetic_atom": 29}, {"order": "the ground state's order (spins opposed in all of the Fe–Fe pairs at 2.38 Å and none at 10.65 Å)", "energy_meV_per_magnetic_atom": 32}]}, "ground_state": {"method": "r²SCAN+rVV10", "program": "dft", "energy_above_hull_meV_per_atom": 0}, "notes_on_the_results": {"notes": ["By their coarse meshes of k-points, the list's energies can be several meV off.", "Spins are opposed in all of the Fe–Fe pairs at 2.40 Å. The spins form alternating (001) layers, 2.4 Å apart.", "This is the lowest state found from 23 collinear starts. The list's distances and energies, per Fe, are from rougher runs with fewer k-points, on the structure relaxed from parallel spins. With the two compared states relaxed and with the full k-points, this state lies 10.7 meV per Fe below parallel spins. The list leaves out further states, from +31 up.", "This order ends lower than in the list, after a relaxation that strains the crystal by up to 1.2% and shifts atoms by up to 0.05 Å."]}}